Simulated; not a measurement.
{"formula": "BaSrRh2Sn2", "space_group": "P4mm", "property": "orbital make-up of the electronic states", "method": {"name": "r²SCAN, with Löwdin's projections of the states", "program": "our DFT code", "known_error": "In our tests on 61 crystals, our DFT code and VASP agreed within 0.05 eV on a centre and 1 point on a share nine times in ten, but another choice of orbitals often changes a share by 10 to 60% of itself, and typically moves a centre by 0.1 eV, or by 0.3 for an early metal's d and 0.7 for a metal's p."}, "notes": ["Our DFT code projects the states on free atoms' orbitals, made orthogonal by Löwdin's method, and our own script averages over energy, so counts and shares are approximate.", "A shell's centre is the mean energy of the middle 80% of its filled states, over all its element's atoms, and its marks are the means around their 10% and 90% points. Its count includes its share of the bonds, so a formally empty shell has one too.", "Energies are from the Fermi level, and states are counted down to −12 eV, or −17 for Ba 5p, Sn 5s and Sn 5p. A shell may have gaps between its marks, so its centre is a mean and needn't be a level. Weight in a distant band can pull a mark far out, and the centre too.", "Densities of states are of both spins, and are converged to about 5%, except beside narrow peaks and in dips. Those at the Fermi level are averaged over about 0.1 eV, so beside a steep edge they take in its tail.", "The rest of the states lies in shells that aren't named, such as most elements' outer s, or in no orbital, as between the atoms. Most metals' empty p shells aren't projected on, so their neighbours' counts and shares take in part of that weight.", "The empty d shells of Ba and Sr are projected on for the shares, and not for the counts.", "The d shells of Ba and Sr are wide enough to take in part of the neighbours' states, so their weight at the Fermi level can be too high.", "These states are calculated without spin–orbit coupling, which would split Ba 5p and Sn 5p."], "caution": "The crystal's structure or ground state is in some doubt; see the notes after the results.", "values": {"filled_shells": {"Ba 5p": {"electrons_per_atom": 6.0, "centre_eV": -14.03, "lower_mark_eV": -14.2, "upper_mark_eV": -13.8}, "Rh 4d": {"electrons_per_atom": 8.6, "centre_eV": -2.46, "lower_mark_eV": -3.8, "upper_mark_eV": -1.3}, "Sn 5s": {"electrons_per_atom": 1.5, "centre_eV": -7.74, "lower_mark_eV": -8.6, "upper_mark_eV": -4.2}, "Sn 5p": {"electrons_per_atom": 3.2, "centre_eV": -2.65, "lower_mark_eV": -4.2, "upper_mark_eV": -0.6}}, "states_at_the_fermi_level_per_eV_per_atom": 0.92, "mean_states_per_eV_per_atom_in_ranges_from_the_fermi_level": {"−1.5 to 0 eV": 0.5, "−0.3 to 0 eV": 0.71, "0 to 0.3 eV": 0.94, "0 to 1.5 eV": 0.75}, "shares_at_the_fermi_level_percent": {"Rh 4d": 36, "Sn 5p": 23, "Ba 5d": 16, "Sr 4d": 14, "Sn 5s": 1, "the rest": 9}, "states_at_the_fermi_level_per_eV_per_atom_of_its_element": {"Ba 5d": 0.9, "Sr 4d": 0.77, "Rh 4d": 0.99, "Sn 5s": 0.023, "Sn 5p": 0.64}}, "structure": {"cell": {"a": 4.613, "c": 7.818}, "sites": [["Ba", "1a", 0, 0, 0], ["Sr", "1b", 0.5, 0.5, 0.3785], ["Rh", "2c", 0.5, 0, 0.6706], ["Sn", "1a", 0, 0, 0.4954], ["Sn", "1b", 0.5, 0.5, 0.8428]], "relaxed_in": "r²SCAN", "starting_structure": "a calculated one from the Open Quantum Materials Database"}, "ground_state": {"method": "r²SCAN", "program": "our DFT code", "energy_above_hull_meV_per_atom": 29, "magnetic_order": "ferromagnetic", "kind_of_order_is_decided_in_this_method": false}, "notes_on_the_results": {"notes": ["Within 1.5 eV of the Fermi level the density of states, per eV and atom and averaged over about 0.1 eV, is highest (1.24) at the lower end of that range. Within 1.5 eV of the Fermi level it is lowest (0.18) at −0.70 eV.", "The remaining notes are on the crystal's structure and ground state.", "The magnetic order is undecided, since the lowest states are too close to rank with confidence. DFT often gives a metal weak moments that the real one lacks, so this one's may not be real."]}, "run_times": {"this_property": ["Our DFT code, r²SCAN single point with density of states, 4 runs (6 atoms, 1,764-point k-mesh for the density of states, spin-polarised): from 52 s (320 k-points) to 84 s (1,008 k-points) on 16 vCPUs (AMD EPYC), summing to 4.5 min.", "Of these, the runs added for the analysis of the shells (methods run: r²SCAN) used 38 vCPU-minutes.", "Of these, the runs added for the analysis of the Fermi level (methods run: r²SCAN) used 35 vCPU-minutes.", "A calculation may also rest on runs that weren't added for it."]}}